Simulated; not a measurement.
{"formula": "Ba3ZnSb2O9", "space_group": "P6_3/mmc", "property": "barrier to an ion's migration", "of": {"ion": "Zn", "charge": 2, "mechanism": "vacancy", "path": "the easiest"}, "method": {"name": "r²SCAN in a supercell, on paths from nudged elastic bands in the learned potential PET-MAD", "program": "The DFT code, with UPET 0.3.1 and ASE 3.30 for the paths", "known_error": "For doubly charged ions in crystals without moments we have compared only four barriers with measurements, which plain r²SCAN missed by 0.1 to 0.3 eV, three of them too low; the highest of those barriers is about 2.7 eV."}, "notes": ["The barrier is the least energy, above the lowest form of one isolated vacancy, at which the hops that were found join into an endless path. The energy to make the vacancy, its binding to other defects, and zero-point motion are left out.", "The supercell has 90 atoms and repeats every 10.2 Å, with the crystal's lattice held. The vacancy is made by removing Zn²⁺, against a uniform background charge, so no polaron goes with it.", "The potential's own figures and the size corrections come from structures that the learned potential PET-MAD relaxed and DFT didn't. The potential was trained on r²SCAN, and has no notion of charge.", "Each energy has its own size correction, for the strain between the defect and its periodic copies, which the potential finds in a cell of 270 atoms. By a sum over point charges, the charge's interaction with its copies makes the barrier too high by about 2.7 eV divided by the static permittivity, which wasn't calculated.", "The search follows a limited number of forms and hops, and can miss a lower path.", "Fixed settings of the search for hops, unless a run says otherwise: BFGS relaxes the defect's forms to 0.015 eV/Å or for 150 steps, whichever comes first. Each hop is first relaxed halfway along, in up to 5 of the roomiest ways past the atoms in between. Only hops that may bear on a barrier, and a few more, get a band, by one of those ways. Another way gets one only if its middle lies below that band's top, so a lower way can be missed. A band starts with 5 to 9 images between its ends, and has springs of 1 eV/Å² and the improved tangent. FIRE moves it to 0.3 eV/Å or for 25 steps, and then, with its top image climbing and looser limits for the others, to 0.04 eV/Å or for 80 steps. A band that passes a resting place is split there. A top image that hasn't settled is then moved on its own, by BFGS. A hop is given up if its ends relax to other places, if over 0.12 eV/Å is left on its top image, or if an atom jumps over 2.2 Å between images. In a larger cell BFGS relaxes each form and saddle to 0.01 eV/Å or for 110 steps, with a saddle kept from moving along its unstable mode, or along its band if none is found. It counts as lost there if its fastest atom's distance to one of its 4 nearest neighbours changes by over 0.3 Å. Any band still running 120 minutes into the search is stopped, and so is any relaxation at 180 minutes.", "Fixed settings of the denser bands in PET-MAD: up to 12 hops that still have no saddle, and may decide the easiest path or the barrier that was asked for, get such bands from two starts, and keep the lower. Those have 7 to 35 images between their ends, whatever number the run has set, and springs of 5 eV/Å². FIRE moves them whole for up to 250 steps, and only then do their top images climb, by BFGS. They are given up 220 minutes into the search, and in this potential the search's other two limits on time are 180 minutes longer than usual.", "Fixed settings of DFT's correction of a hop: it takes up to 10 quasi-Newton steps, which start from the potential's force constants and move no atom over 0.2 Å. They end once the next is predicted to change the energy by under 0.02 eV, or 0.06 after the last that is allowed, and that change is added. A saddle whose first forces reach 0.15 eV/Å (rms) is also tested by a step off it, if any step is left.", "The values leave out spin–orbit coupling.", "The remaining notes are on the crystal's structure and ground state.", "The gap in r²SCAN is typically 20 to 30% too narrow, by our tests."], "caution": "Some of these results are doubtful; see the notes after them.", "values": {"barrier_eV": 4.62, "path_crosses_the_crystal": "in the ab plane", "hops_calculated_in_DFT": [{"between": "two Zn sites", "length_Å": 5.86, "direction": "along a", "saddle_above_the_lowest_form_eV": 4.62}, {"between": "two Zn sites", "length_Å": 7.25, "direction": "along c", "saddle_above_the_lowest_form_eV": 5.38}], "neighbours_of_the_moving_ion": {"at_the_limiting_saddle": "4 O at 1.99 Å and 2 Ba at 2.73 Å", "nearest_other_atom_there": "Sb at 2.80 Å", "nearest_O_there_had_they_not_moved": "2.08 Å", "nearest_O_when_it_is_on_its_lattice_site": "6 at 2.11 Å"}, "size_correction_in_the_barrier_eV": -0.15, "by_the_learned_potential_alone": {"barrier_eV": 4.45, "energies_along_the_limiting_hop_without_size_correction_eV": [0.0, 0.39, 1.8, 3.62, 4.42, 4.6, 4.44, 3.6, 1.65, 0.25, 0.0], "limiting_hop_bows_by_Å": 0.0}}, "structure": {"cell": {"a": 5.865, "c": 14.493}, "sites": [["Ba", "2b", 0, 0, 0.25], ["Ba", "4f", "1/3", "2/3", 0.088], ["Zn", "2a", 0, 0, 0], ["Sb", "4f", "1/3", "2/3", 0.6516], ["O", "6h", 0.5185, 0.037, 0.25], ["O", "12k", 0.1693, 0.3386, 0.5841]], "relaxed_in": "r²SCAN", "starting_structure": "a measured one from the Crystallography Open Database"}, "ground_state": {"method": "r²SCAN", "program": "dft", "energy_above_hull_meV_per_atom": 0, "magnetic_order": "none"}, "notes_on_the_results": {"notes": ["For the vacancy, DFT's energy is that of a structure which the potential relaxed and DFT didn't, since DFT's forces on it were already small.", "On the potential's vacancy and saddle, r²SCAN found forces of 0.08 eV/Å (rms). Relaxing the saddle in r²SCAN moved atoms by up to 0.05 Å. That took 1 step for the saddle.", "Joining hops into one network in all three directions takes 5.38 eV, by a calculation that rests partly on structures which only the potential relaxed. The search tries no hop longer than 7.7 Å, and the 5.38 eV hop is nearly that long, so it may have missed a lower path. As the potential relaxes it, the path of the 5.38 eV hop bows 3.3 Å, so there may be other ways between its ends, which weren't followed.", "The potential's own barrier is rough, as any over 3 eV is, since a potential learns few cells that are so squeezed.", "In the supercell the potential has 4.60 eV for the saddle that limits its own easiest path, and on the same structures, with no atom moved, a second potential, PET-OMat, has 4.58 eV."]}, "run_times": {"this_property": ["The learned potential PET-MAD, relaxations and nudged elastic bands for a vacancy's hops, then single points of the smaller cell in PET-OMat (89 atoms, at least 2 paths, minima and saddles relaxed again with 269 atoms): 63 min on 16 vCPUs (AMD EPYC).", "The learned potential PET-MAD, finite-difference Hessian to precondition DFT's steps, 3 runs (89 atoms): 2.3 to 2.4 min each on 4 vCPUs (AMD EPYC), summing to 7.0 min.", "r²SCAN single point, 5 runs (89 atoms, 1 k-point, charged cell): 31 to 47 s each on 4 vCPUs (Intel Xeon), summing to 3.3 min.", "Together these used 17 vCPU-hours."]}}